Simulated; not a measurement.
{"formula": "Nb2FeSi3", "space_group": "P6_3/mmc", "property": "Mössbauer parameters", "of": {"nucleus": "57Fe"}, "method": {"name": "r²SCAN", "program": "dft", "known_error": "In our tests its isomer shifts missed 37 measured ones by 0.07 mm/s on average, and its splittings were typically a quarter off, but far more in FeSi, FeP and FeSe and where d orbitals are nearly degenerate."}, "notes": ["The parameters are for atoms at rest. Velocities are for the γ ray of 14.41 keV. The splitting has the sign of eQVzz, for the excited level's tabulated quadrupole moment Q of +160 mb (Stone, IAEA, INDC(NDS)-0833, 2021).", "The isomer shift is against α-iron, at room temperature, from the density at the nucleus by a straight line that is fitted to the measured shifts of 37 sites.", "The remaining notes are on the crystal's structure and ground state.", "r²SCAN puts the magnetic metals Cr, Fe and Co too low in energy beside many of their compounds, so one that has been made can seem unstable, most of all where that element is among its competing phases."], "values": {"sites": {"Fe": {"isomer_shift_mm_per_s": 0.15, "quadrupole_splitting_mm_per_s": -0.7, "Vzz_1e21_V_per_m2": -4.2, "asymmetry": 0, "Vzz_axis": "along c"}}}, "structure": {"cell": {"a": 4.929, "c": 7.488}, "sites": [["Nb", "4f", "1/3", "2/3", 0.0678], ["Fe", "2a", 0, 0, 0], ["Si", "6h", 0.8328, 0.6656, 0.25]], "relaxed_in": "r²SCAN", "starting_structure": "a calculated one from the Open Quantum Materials Database"}, "ground_state": {"method": "r²SCAN", "program": "dft", "energy_above_hull_meV_per_atom": 27, "magnetic_order": "none"}, "notes_on_the_results": {"notes": ["By Löwdin's projections, Fe's d orbitals hold 7.17 electrons, and dxy + dx²−y² − (dxz + dyz)/2 − dz² is −0.18, with z along the axis of Vzz. These counts move charge from anions to cations, so they compare only between sites with like neighbours, and to about 0.03 electron. A positive imbalance makes Vzz more positive, but uneven p orbitals, which aren't counted, often outweigh it."]}, "run_times": {"this_property": ["r²SCAN single point with electric field gradients (12 atoms, 1,521 k-points): 8 s on 16 vCPUs (AMD EPYC).", "r²SCAN single point with electric field gradients (12 atoms, 700 k-points): 14 s on 4 vCPUs (AMD EPYC).", "r²SCAN single point (12 atoms, 700 k-points): 18 s on 4 vCPUs (AMD EPYC).", "Together these used 4.3 vCPU-minutes."]}}